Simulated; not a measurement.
{"formula": "Am5As2O10Cl", "space_group": "C2/m", "property": "magnetic ordering temperature, exchange couplings and magnons", "method": {"name": "r²SCAN fit to collinear orders' energies, with a classical Monte Carlo", "program": "The DFT code and UppASD 6.0.2", "known_error": "Our tests had too few crystals with such spins to give its error."}, "notes": ["These values belong to the calculated collinear order, which may well not be the real one, and another order would have others.", "The couplings are from the energies of collinear orders, with the relaxed crystal held. 26 runs were made, in cells of up to 36 atoms. The k-meshes have 36 to 72 points.", "The Curie–Weiss temperature is much rougher than an ordering temperature, and can have the wrong sign where couplings compete.", "With the same couplings, quantum spins S would have mean-field and Curie–Weiss temperatures (S + 1)/S times as large as these classical ones.", "An element's sites are numbered as they come in the structure.", "The remaining notes are on the crystal's structure and ground state.", "Nearly all the compounds of Am from which the hull is built are copies of like elements' compounds, so a missing competing phase is likelier than usual.", "A partly filled 5f shell has several states in r²SCAN, and a calculation can end in one that is up to 0.1 eV per atom above the lowest, with another gap and another ranking of the magnetic orders. In our tests against measurement, r²SCAN bound trivalent americium too weakly, by about 0.8 eV for each Am atom, and tetravalent by 0.4. So it can make americium divalent where it really isn't.", "The ground state's moments on americium are the spins alone, without the orbital moments that spin–orbit coupling brings. In trivalent americium, the usual kind, the orbital moment cancels the spin, so americium may really have no moment.", "r²SCAN puts the filled 5f levels of americium too high and the empty ones too low, so the real gap may be much wider than r²SCAN's, as it was by 1.5 to 2 eV in our tests of three dioxides.", "The ground state's band edges weren't searched for again with spin–orbit coupling, so its gap with that may be too wide. The ground state's two gaps alone don't show whether spin–orbit coupling has inverted the bands.", "With spin–orbit coupling a gap in r²SCAN is usually too narrow, unless the bands are inverted, so it needn't be nearer the real one than the gap without.", "r²SCAN can choose the wrong magnetic order, or give one to a crystal that really has none."], "structure": {"cell": {"a": 12.445, "b": 5.609, "c": 9.016, "beta": 116.75}, "sites": [["Am", "2a", 0, 0, 0], ["Am", "4i", 0.2498, 0, 0.864], ["Am", "4i", 0.4985, 0, 0.2919], ["As", "4i", 0.2141, 0, 0.3909], ["O", "4i", 0.3565, 0, 0.3943], ["O", "8j", 0.1213, 0.252, 0.9165], ["O", "8j", 0.1403, 0.2362, 0.245], ["Cl", "2c", 0, 0, 0.5]], "relaxed_in": "r²SCAN", "starting_structure": "a guess, made by putting other elements into another crystal's structure, with its cell estimated from like compounds, by learned potentials and a fit to DFT's volumes"}, "values": {"neel_temperature_K": null}, "ground_state": {"method": "r²SCAN", "program": "dft", "energy_above_hull_meV_per_atom": 1, "magnetic_order": "antiferromagnetic"}, "notes_on_the_results": {"notes": ["Because of the f moments of Am, none of the figures below is given as a value.", "They are fitted to E = −Σ J e·e over pairs of unit vectors, so a positive J favours parallel spins. There are 16 couplings, out to 6.7 Å, which take in those of longer bonds. Of the couplings, 4 are too small to tell from none, and taken as none. The fit has no separate term for 6 bonds within that reach, the shortest at 5.61 Å, so their couplings are either missing or taken in by others. The fit misses the energies by 0.12 meV per spin, where those energies span 10 meV per spin. So large a misfit could hide weak couplings that matter, so the results are rough. The spins are Am1 6.0, Am2 6.0 and Am3 6.0 μB, by the orders' net moments. Spin–orbit coupling is left out, and the functional describes the f moments of Am badly, so what follows may be far from the truth.", "The chief couplings in meV, each with the first atom's number of such neighbours and how their spins lie: Am2–Am3 +0.98 (1 at 3.70 Å, opposed), +3.27 (2 at 3.93 Å, parallel), −1.27 (1 at 3.97 Å, opposed), +0.20 (2 at 5.45 Å, opposed); Am2–Am2 +1.06 (2 at 3.72 Å, opposed), −0.72 (1 at 5.57 Å, parallel); Am3–Am3 −5.00 (1 at 3.74 Å, opposed), +0.22 (2 at 6.74 Å, opposed); Am1–Am2 +1.44 (2 at 3.82 Å, parallel), −1.10 (4 at 3.95 Å, opposed); Am1–Am3 +0.70 (4 at 3.85 Å, parallel), +0.29 (2 at 5.54 Å, opposed).", "All of one atom's couplings add up to: Am1 +9.50, Am2 +7.22, Am3 +12.1 meV. In such a sum each counts as positive where it favours this order. In the model, parallel spins lie 2.4 meV per spin above this order, with the structure held.", "Cooled in UppASD, the model ends in a spiral or canted state, 0.49 meV per spin below this order. That gain is 9.2% of the cooled state's energy. In that state the Am2–Am3 pairs at 3.70 Å that are opposed in this order have a mean cosine of +0.50, and the Am2–Am2 pairs at 3.72 Å that are opposed in this order have a mean cosine of +0.51.", "In a classical Monte Carlo (UppASD) the cooled state orders at 26 K, against 47 K in mean field. That state isn't the collinear order that was calculated. The Curie–Weiss temperature is +18 K for these classical spins."]}, "run_times": {"this_property": ["r²SCAN single point, 26 runs (spin-polarised): from 34 s (18 atoms, 72 k-points) to 9.8 min (36 atoms, 40 k-points) on 16 vCPUs, summing to 54 min.", "UppASD, classical Heisenberg Monte Carlo temperature scan with the model's ground state (10 spins and 60 couplings per cell, supercells of some thousands of spins): 22 s on 16 vCPUs (Intel Xeon).", "Together these used 15 vCPU-hours."]}}